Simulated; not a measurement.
{"formula": "AuZnIn", "space_group": "F-43m", "property": "Mössbauer parameters", "of": {"nucleus": "197Au"}, "method": {"name": "r²SCAN", "program": "dft", "known_error": "In our tests on ten salts, and no alloy, its splittings missed the measured ones by 0.4 mm/s on average, and by as much where they were small."}, "notes": ["The parameters are for atoms at rest. They are calculated with harder PAW data than usual. Velocities are for the γ ray of 77.3 keV.", "The line was fitted to shifts from −1.47 to +2.45 mm/s, so one outside that range may be further off.", "The values leave out spin–orbit coupling."], "values": {"sites": {"Au": {"isomer_shift_mm_per_s": null, "quadrupole_splitting_mm_per_s": 0}}}, "structure": {"cell": {"a": 6.301}, "sites": [["Au", "4a", 0, 0, 0], ["Zn", "4c", 0.25, 0.25, 0.25], ["In", "4d", 0.75, 0.75, 0.75]], "relaxed_in": "r²SCAN", "starting_structure": "a calculated one from the Open Quantum Materials Database"}, "ground_state": {"method": "r²SCAN", "program": "dft", "energy_above_hull_meV_per_atom": 28, "magnetic_order": "none"}, "notes_on_the_results": {"notes": ["At Au the isomer shift comes out as +4.46 mm/s.", "By Löwdin's projections, Au's d orbitals hold 9.66 electrons. These counts move charge from anions to cations, so they compare only between sites with like neighbours, and to about 0.03 electron.", "The isomer shift is against a source in Pt, from the density at the nucleus by a straight line that is fitted to the measured shifts of 12 sites. It misses those by nearly a fifth of their range, so the shift isn't given as a value."]}, "run_times": {"this_property": ["r²SCAN single point with electric field gradients, 2 runs (3 atoms, 800 eV cutoff): 30 s (18×18×18 k-mesh) and 73 s (25×25×25 k-mesh) on 4 vCPUs (AMD EPYC).", "r²SCAN single point (3 atoms, 15×15×15 k-mesh): 11 s on 4 vCPUs (AMD EPYC).", "Together these used 7.6 vCPU-minutes."]}}